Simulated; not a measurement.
{"formula": "SrTiGe2O7", "space_group": "C2", "property": "lattice thermal conductivity", "of": {"temperature_K": 600}, "method": {"name": "the phonons' Boltzmann equation with three-phonon, four-phonon and isotope scattering, and wave-like tunnelling between branches, on forces from r²SCAN", "program": "The DFT code, phono3py 4.13 and FourPhonon 1.3, with our own scripts for the force constants", "known_error": "In our test of r²SCAN near 300 K on 7 crystals with such strongly damped phonons, it was typically a factor of 1.4 from the measured value, and mostly too low."}, "notes": ["The crystal is taken as perfectly ordered, and any mixing of its elements on one kind of site, as in a solid solution, would usually lower the conductivity, and greatly if their masses differ widely.", "The conductivity is a mean over directions, for the perfect lattice as it is at 0 K, whether or not that survives to this temperature.", "The force constants were fitted to the forces in 142 randomly displaced supercells, with Born charges found by perturbation theory with r²SCAN.", "The strongest bonds set the cubic forces' share, which says little of a loosely held atom.", "The carriers' medians are weighted by the heat that each mode carries, and that of the free path needn't be the product of the other two. These medians follow whichever modes still carry the heat, so more scattering can raise them.", "Branches are counted from the lowest at each wavevector.", "The phonons' mesh has 770 wavevectors, and a listed mode's share of the heat is that of all its equivalent wavevectors together. The modes nearest Γ also stand for the longer waves that the mesh misses, so their shares, and those of the lowest frequencies, depend on the mesh. The four-phonon rates are sampled at random, so the lifetime and share of a mode that is scattered mostly that way can be far off.", "Tunnelling between branches is in the conductivity, and is left out of the shares of the heat and of the medians.", "An element's sites are numbered in the order in which the structure lists them.", "Wavevectors q are in the reciprocal axes of the conventional cell.", "The remaining notes are on the crystal's structure and ground state.", "In a wide-gap oxide of Ti, V, Nb, Ta, Mo or W, the gap in r²SCAN is typically 0 to 15% below the measured edge of absorption, by our tests."], "caution": "Some of these results are doubtful; see the notes after them.", "structure": {"cell": {"a": 7.033, "b": 8.495, "c": 4.776, "beta": 98.83}, "sites": [["Sr", "2a", 0, 0, 0], ["Ti", "2a", 0, 0.5842, 0], ["Ge", "4c", 0.2214, 0.2637, 0.4328], ["O", "2b", 0, 0.1758, 0.5], ["O", "4c", 0.1222, 0.7705, 0.2539], ["O", "4c", 0.166, 0.4348, 0.2293], ["O", "4c", 0.2027, 0.6168, 0.7837]], "relaxed_in": "r²SCAN", "starting_structure": "a calculated one from the Alexandria database"}, "values": {"conductivity_W_per_m_K": 2.1, "conductivity_by_axis_W_per_m_K": {"a": 2.2, "b": 1.7, "c": 2.3}, "principal_conductivities_W_per_m_K": [1.7, 2.0, 2.5], "isotopically_pure_conductivity_W_per_m_K": 2.1, "conductivity_in_100_nm_grains_W_per_m_K": 1.9, "conductivity_by_axis_within_one_100_nm_grain_W_per_m_K": {"a": 2.1, "b": 1.5, "c": 2.1}, "frequency_below_which_heat_is_carried_in_100_nm_grains_cm-1": {"50%": 93, "90%": 343}, "percent_of_heat_by_the_lowest_three_branches_in_100_nm_grains": 57, "lattice_thermal_diffusivity_mm2_per_s": 0.71, "isochoric_heat_capacity_MJ_per_m3_K": 2.95, "heat_carriers": {"median_free_path_nm": 4.5, "median_speed_km_per_s": 2.9, "median_lifetime_ps": 1.4, "percent_of_heat_capacity_that_carries_half_the_heat": 1.1}, "frequency_below_which_heat_is_carried_cm-1": {"50%": 76, "90%": 324}, "percent_of_heat_by_frequency_cm-1": {"0 to 50": 35, "50 to 100": 25, "100 to 150": 15, "150 to 200": 6, "200 to 250": 4, "250 to 300": 4, "300 to 350": 4, "350 to 400": 2, "400 to 450": 1, "450 to 500": 1, "over 500": 4}, "percent_of_heat_by_branch": {"1": 23, "2": 25, "3": 15, "4": 8, "5": 3, "6": 2, "7 to 33": 25}, "modes_that_carry_the_most_heat": [{"branch": 3, "at": "q = (1/7, 0, 0)", "equivalent_wavevectors": 2, "frequency_cm-1": 50, "speed_km_per_s": 7.1, "lifetime_ps": 4.8, "percent_of_heat": 2.4}, {"branch": 1, "at": "q = (0, 1/5, 1/11)", "equivalent_wavevectors": 4, "frequency_cm-1": 27, "speed_km_per_s": 2.6, "lifetime_ps": 17, "percent_of_heat": 2.1}, {"branch": 1, "at": "q = (1/7, 1/5, −1/11)", "equivalent_wavevectors": 4, "frequency_cm-1": 39, "speed_km_per_s": 3.9, "lifetime_ps": 7.9, "percent_of_heat": 2.0}, {"branch": 1, "at": "q = (0, 0, 1/11)", "equivalent_wavevectors": 2, "frequency_cm-1": 25, "speed_km_per_s": 4.0, "lifetime_ps": 14, "percent_of_heat": 2.0}, {"branch": 3, "at": "q = (0, 1/5, 0)", "equivalent_wavevectors": 2, "frequency_cm-1": 44, "speed_km_per_s": 5.4, "lifetime_ps": 5.4, "percent_of_heat": 1.9}, {"branch": 2, "at": "q = (0, 0, 1/11)", "equivalent_wavevectors": 2, "frequency_cm-1": 27, "speed_km_per_s": 4.0, "lifetime_ps": 13, "percent_of_heat": 1.8}, {"branch": 1, "at": "q = (1/7, 0, 0)", "equivalent_wavevectors": 2, "frequency_cm-1": 24, "speed_km_per_s": 3.6, "lifetime_ps": 14, "percent_of_heat": 1.8}, {"branch": 3, "at": "q = (0, 0, 1/11)", "equivalent_wavevectors": 2, "frequency_cm-1": 42, "speed_km_per_s": 6.5, "lifetime_ps": 4.6, "percent_of_heat": 1.7}], "heat_capacity_weighted_anharmonic_linewidth_percent_of_frequency": 5.7, "cubic_forces_at_classical_thermal_displacements_percent_of_harmonic": 21, "four_phonon_percent_of_heat_carrying_phonons_scattering": 18, "tunnelling_percent_of_conductivity": 34}, "ground_state": {"method": "r²SCAN", "program": "dft", "energy_above_hull_meV_per_atom": 56, "magnetic_order": "none"}, "notes_on_the_results": {"notes": ["The direction of the lowest principal value lies along b.", "The conductivity would be 17% higher without four-phonon scattering, and unchanged in the relaxation-time approximation.", "Our own correction for the longest sound waves, which phono3py's mesh samples poorly, gives 8% of the conductivity.", "The grains' walls are taken to scatter every phonon. The conductivity in grains includes 0.71 W/(m K) of tunnelling, which was calculated again with the walls' scattering added to the modes' widths. The values by axis within one grain include tunnelling.", "Tunnelling isn't calculated again for the mean values without four-phonon scattering and with one isotope of each element, but is held at 0.71 W/(m K).", "By the fitted force constants, the lowest optical mode at Γ is 75 cm⁻¹, with 59% of its kinetic energy on Sr and 28% on O (16% on O2); and the lowest mode of the waves that double the cell, at q = (1/2, 1/2, 0), is 60 cm⁻¹, with 33% of its kinetic energy on O (13% on O4 and 11% on O2), 32% on Ge, 20% on Sr and 15% on Ti. A mode can be low because its atoms are heavy, so these shares needn't show which atom is held most loosely.", "At 600 K its phonons are strongly damped. Heat then also shifts their frequencies, which is left out, and can change the value by a third or more.", "A separate calculation of its harmonic spectrum, by frozen waves, found no imaginary mode at its own wavevectors."]}, "run_times": {"this_property": ["Drawing of randomly displaced supercells: 2 s on 4 vCPUs (AMD EPYC).", "r²SCAN single point, 52 runs: from 6 s (55 atoms, 2×2×2 k-mesh) to 16 s (55 atoms, 12 k-points) on 16 vCPUs (AMD EPYC), summing to 8.8 min.", "r²SCAN single point, 94 runs: from 10 s (44 atoms, 4 k-points) to 27 s (55 atoms, 6 k-points) on 4 vCPUs (AMD EPYC), summing to 28 min.", "r²SCAN DFPT permittivity and Born charges with their ground state (11 atoms, 75 k-points, further k-points of its own for the field's response): 9 s on 16 vCPUs (AMD EPYC).", "phono3py and FourPhonon, phonon Boltzmann transport with three-phonon scattering and randomly sampled four-phonon processes, after a fit of force constants to given forces (11 atoms, 770 three-phonon q-points): 6.0 min on 16 vCPUs (AMD EPYC).", "Together these used 5.8 vCPU-hours."]}}